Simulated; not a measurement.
{"formula": "MoO3", "space_group": "Pnma", "property": "the band gap as a Kohn–Sham gap plus an explicit derivative discontinuity", "method": {"name": "the GLLB-SC potential, starting from the crystal as relaxed in r²SCAN+rVV10", "program": "GPAW 26.7.0", "run_in": "GLLB-SC", "in_general": "Kuisma and colleagues' potential (2010) models exact exchange, and jumps when an electron is added. It runs self-consistently on the ground state's structure, in any antiferromagnetic order, without spin–orbit coupling. Against measured gaps (Tran and Blaha's list, 2017), at measured cells, ours err by 0.35 eV without bias for 29 common s–p semiconductors. They average 0.8 eV too high for 19 wide-gap insulators, and 0.9 too low for four copper(I) compounds. GPAW gives the levels and the discontinuity, and our own scripts find the band edges. Any check in JDFTx uses pseudopotentials from an atomic solver of our own, since it can't read GPAW's files."}, "structure": {"cell": {"a": 13.766, "b": 3.677, "c": 3.907}, "sites": [["Mo", "4c", 0.105, 0.25, 0.0779], ["O", "4c", 0.0889, 0.25, 0.5205], ["O", "4c", 0.2256, 0.25, 0.0345], ["O", "4c", 0.4338, 0.25, 0.4999]], "relaxed_in": "r²SCAN+rVV10", "starting_structure": "a measured one from the Crystallography Open Database"}, "values": {"band_gap_in_GLLB-SC_in_eV": 3.66, "excess_of_the_least_direct_gap_over_the_band_gap_in_GLLB-SC_in_eV": 0.74}, "notes_on_the_results": {"notes": ["Band gap in GLLB-SC, by GPAW, on the structure that r²SCAN+rVV10 gave: 3.66 eV, indirect, from the zone-boundary point k = (0, 0.5, 0.5) to Γ. The least direct gap is 4.40 eV, at Γ. Here k is in the reciprocal axes of the conventional cell.", "The Kohn–Sham levels lie 2.77 eV apart, and the derivative discontinuity raises the empty ones by 0.90 eV.", "Band gap in r²SCAN+rVV10 itself, by our DFT code in the ground state: 2.32 eV, indirect, from the zone-boundary point k = (0, 0.5, 0.5) to Γ."]}, "run_times": {"this_calculation": ["GPAW, GLLB-SC ground state and band-edge search (16 atoms, 50 k-points): 5.8 min on 16 vCPUs (AMD EPYC)."]}}